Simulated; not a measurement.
{"formula": "MoS2", "space_group": "P6_3/mmc", "property": "a calculation that gave no result", "of": {"calculation": "the study of a defect in HSE06", "settings": {"put": "Re", "on": "Mo"}}, "method": {"name": "the study of a defect in HSE06, for the crystal as relaxed in r²SCAN+rVV10", "program": "VASP 6.6.1"}, "notes": ["The remaining notes are on the crystal's structure and ground state.", "A crystal with this formula and space group has been made, but this one began from another, predicted structure, and needn't have the same arrangement of atoms.", "The gap in r²SCAN+rVV10 is typically 20 to 30% too narrow, by our tests."], "structure": {"cell": {"a": 3.171, "c": 13.567}, "sites": [["Mo", "2c", "1/3", "2/3", 0.25], ["S", "4e", 0, 0, 0.1353]], "relaxed_in": "r²SCAN+rVV10", "starting_structure": "a calculated one from the Alexandria database"}, "ground_state": {"method": "r²SCAN+rVV10", "program": "our DFT code", "energy_above_hull_meV_per_atom": 24, "magnetic_order": "none"}, "notes_on_the_results": {"notes": ["Not enough of the hybrid's runs finished soundly to give an energy.", "The remaining notes are on the crystal's structure and ground state.", "The crystal lies 24 meV per atom above another structure of this formula, a measured one (COD 1531960) in space group P6_3/mmc too but with its atoms arranged differently."]}, "run_times": {"this_calculation": ["Our DFT code, r²SCAN single point, 2 runs (6 atoms): 5 s (98 k-points) and 6 s (432 k-points) on 4 vCPUs (AMD EPYC).", "Our DFT code, r²SCAN single point with band energies, 4 runs (6 atoms): from 4 s (98 k-points, bands at 16 k-points) to 6 s (98 k-points, bands at 67 k-points) on 4 vCPUs (AMD EPYC), summing to 20 s.", "Our DFT code, HSE06 single point with band energies (6 atoms, 162 k-points, bands at 1 k-point): 23 s on 16 vCPUs (AMD EPYC).", "Our DFT code, r²SCAN DFPT Γ-point phonons, permittivity and Born charges with their ground state (6 atoms, 162 k-points, further k-points of its own for the field's response): 35 s on 4 vCPUs (AMD EPYC).", "pydefect, finite-size charge corrections, 23 runs: 2 to 5 s each on 4 vCPUs (AMD EPYC), summing to 57 s."]}}